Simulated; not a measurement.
{"formula": "CaMg2Ga2N4", "space_group": "Cm", "property": "orbital make-up of the electronic states", "method": {"name": "r²SCAN, with Löwdin's projections of the states", "program": "our DFT code", "known_error": "In our tests on 61 crystals, our DFT code and VASP agreed within 0.05 eV on a centre and 1 point on a share nine times in ten, but another choice of orbitals often changes a share by 10 to 60% of itself, and typically moves a centre by 0.1 eV, or by 0.3 for an early metal's d and 0.7 for a metal's p."}, "notes": ["Our DFT code projects the states on free atoms' orbitals, made orthogonal by Löwdin's method, and our own script averages over energy, so counts and shares are approximate.", "A shell's centre is the mean energy of the middle 80% of its filled states, over all its element's atoms, and its marks are the means around their 10% and 90% points. Its count includes its share of the bonds, so a formally empty shell has one too.", "What a shell has below the lowest energy that is counted, as in the 2s bands of N, O and F, is left out, so its count can be short.", "Energies are from the valence-band top, and states are counted down to −12 eV, or −17 for Ga 4s. A shell may have gaps between its marks, so its centre is a mean and needn't be a level. Weight in a distant band can pull a mark far out, and the centre too.", "The shares of the highest filled and the lowest empty state are means over any states that are degenerate with them. Those within 0.3 eV can differ, since a flatter band nearby can outweigh that state.", "The empty d shell of Ca is projected on for the shares, and not for the counts.", "The d shell of Ca is wide enough to take in part of the neighbours' states, so its weight in the filled states can be too high.", "The remaining notes are on the crystal's structure and ground state.", "The gap in r²SCAN is typically 20 to 30% too narrow, by our tests."], "caution": "Some of these results are doubtful; see the notes after them.", "structure": {"cell": {"a": 11.35, "b": 3.291, "c": 8.157, "beta": 132.48}, "sites": [["Ca", "2a", 0, 0, 0], ["Mg", "2a", 0.2049, 0, 0.8536], ["Mg", "2a", 0.6699, 0, 0.4882], ["Ga", "2a", 0.4126, 0, 0.6173], ["Ga", "2a", 0.8525, 0, 0.2175], ["N", "2a", 0.2808, 0, 0.6911], ["N", "2a", 0.4386, 0, 0.1908], ["N", "2a", 0.6272, 0, 0.9137], ["N", "2a", 0.8484, 0, 0.4473]], "relaxed_in": "r²SCAN", "starting_structure": "a calculated one, made by putting other elements into a structure from the Materials Project or the Crystallography Open Database and relaxing it with the learned potential PET-OMat"}, "values": {"filled_shells": {"Ga 4s": {"electrons_per_atom": 0.8, "centre_eV": -7.89, "lower_mark_eV": -15.1, "upper_mark_eV": -3.7}, "Ga 4p": {"electrons_per_atom": 1.0, "centre_eV": -3.15, "lower_mark_eV": -5.0, "upper_mark_eV": -1.4}, "N 2p": {"electrons_per_atom": 4.6, "centre_eV": -1.92, "lower_mark_eV": -4.8, "upper_mark_eV": -0.4}}, "shares_within_0.3_eV_of_the_valence_band_top_percent": {"N 2p": 93, "Ca 3d": 3, "the rest": 4}, "shares_within_0.3_eV_of_the_conduction_band_bottom_percent": {"Ga 4s": 13, "N 2p": 11, "Ga 4p": 4, "Ca 3d": 2, "the rest": 70}, "shares_of_the_highest_filled_state_percent": {"N 2p": 95, "Ca 3d": 1, "the rest": 4}, "shares_of_the_lowest_empty_state_percent": {"Ga 4s": 13, "N 2p": 5, "Ga 4p": 4, "Ca 3d": 2, "the rest": 77}}, "ground_state": {"method": "r²SCAN", "program": "our DFT code", "energy_above_hull_meV_per_atom": 14, "magnetic_order": "none"}, "notes_on_the_results": {"notes": ["The rest of the states lies in shells that aren't named, such as most elements' outer s, or in no orbital, as between the atoms. At the conduction-band bottom it is so large that the named shells are a poor description. Most metals' empty p shells aren't projected on, so their neighbours' counts and shares take in part of that weight."]}, "run_times": {"this_property": ["Our DFT code, r²SCAN single point with density of states, 2 runs (9 atoms, 8×8×8 k-mesh, 18×18×18 k-mesh for the density of states): 85 to 86 s each on 16 vCPUs (AMD EPYC).", "Of these, the runs added for the analysis of the shells (methods run: r²SCAN) used 23 vCPU-minutes.", "Of these, the runs added for the analysis of the band edges (methods run: r²SCAN) used 23 vCPU-minutes.", "A calculation may also rest on runs that weren't added for it."]}}